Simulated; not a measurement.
{"material": "amorphous La₀.₈Ba₀.₂O₁.₄ on SiGe", "family": "amorphous insulators on silicon, germanium and other cubic channels", "design": {"channel": "SiGe", "host": "La", "guest": "Ba", "share": 0.2, "nitrogen": 0}, "what": "one cell of amorphous La₀.₈Ba₀.₂O₁.₄", "formula": "Ba8La32O56", "method": "Quenched from the melt with the learned potential PET-MAD, which also gave the vibrations, and relaxed with its cell in r²SCAN (our DFT code). The gap with vibrations is from one snapshot, so its difference from the gap at rest is noisy. A gap is at Γ. It passes over one filled level for every 20 anions, and up to as many empty ones that are spread over fewer than ten atoms. The optical permittivity is from r²SCAN in VASP.", "check_against_measurements": {"summary": "This method failed its check, against internal photoemission from one group on 12 channels and photoemission from seven groups on silicon. Between channels, a change in the insulator's conduction edge over the channel's valence edge was 0.68 eV off (root mean square), where 0.5 was allowed and predicting no change gives 0.70. A change of insulator was 0.69 eV off for electrons, against 0.64, and 0.87 for holes, against 0.92. Without silica, both were about twice as far off as predicting no change. Against internal photoemission, the conduction edges of insulators other than silica lay 0.5 eV too low on silicon, on average, and 0.5 eV too high on germanium. Barriers for holes were 0.7 eV too high on average, and Al₂O₃'s and HfO₂'s on silicon 0.9 to 2.3 eV too high. Nine of the alloy channels weren't compared, SiGe among them. The channel's gap, which the barrier for electrons subtracts, is unchecked, as are the density, the permittivity and the bonds.", "properties": {}}, "caveats": ["By our own rule, a cell is partly crystallised if its cations' strongest Bragg peak is over half a perfect crystal's. Glassy ones have 0.15 to 0.4 of it, and some lie between.", "The hybrid's gaps of these glasses can miss those of real films by about 2 eV either way. Silica's is 9.9 eV against a measured 8.9 (Afanas'ev and Stesmans, 2000)."], "quench_ps": 14.1, "partly_crystallised": false, "density_g_cm3": 5.464, "optical_permittivity_zz": 3.851, "gap_ev": {"r2scan": 3.237, "hse06": 4.196, "dielectric_dependent_pbe0": 5.01, "dielectric_dependent_pbe0_with_vibrations": 4.821}, "cations": {"Ba": {"anions_around": 5.625, "median_bond_angstrom": 2.68}, "La": {"anions_around": 5.625, "median_bond_angstrom": 2.409}}, "largest_force_left_ev_angstrom": 0.033, "structure_from_learned_potential": {"lattice_angstrom": [[12.481, 0.0, 0.0], [0.0, 12.481, 0.0], [0.0, 0.0, 12.481]], "sites_fractional": [["O", 0.4381, 0.0254, 0.9207], ["La", 0.2595, 0.301, 0.2997], ["La", 0.1803, 0.2005, 0.5538], ["O", 0.1824, 0.1478, 0.1822], ["La", 0.6476, 0.4178, 0.7563], ["La", 0.1381, 0.5002, 0.6219], ["O", 0.1247, 0.5989, 0.4589], ["O", 0.5146, 0.7559, 0.3418], ["O", 0.0934, 0.3255, 0.6829], ["O", 0.8339, 0.4533, 0.7192], ["La", 0.325, 0.1212, 0.0716], ["O", 0.2513, 0.1309, 0.7086], ["La", 0.1112, 0.772, 0.7988], ["O", 0.4486, 0.7253, 0.064], ["La", 0.8153, 0.5868, 0.5816], ["Ba", 0.8263, 0.2778, 0.9374], ["La", 0.1476, 0.2508, 0.846], ["O", 0.0233, 0.6424, 0.6852], ["La", 0.8136, 0.8709, 0.9952], ["O", 0.2996, 0.5214, 0.7017], ["La", 0.4811, 0.1526, 0.4055], ["Ba", 0.1931, 0.9767, 0.3037], ["O", 0.4703, 0.4683, 0.0206], ["O", 0.6207, 0.2089, 0.8351], ["O", 0.4045, 0.2211, 0.1989], ["La", 0.4924, 0.8601, 0.1919], ["O", 0.43, 0.5919, 0.5109], ["O", 0.0112, 0.1676, 0.5004], ["La", 0.0681, 0.4246, 0.0682], ["O", 0.907, 0.4537, 0.4806], ["Ba", 0.3013, 0.6467, 0.3626], ["O", 0.5166, 0.8218, 0.6097], ["O", 0.031, 0.2547, 0.9845], ["O", 0.1917, 0.4243, 0.9232], ["O", 0.9617, 0.5608, 0.0099], ["O", 0.724, 0.7151, 0.4612], ["O", 0.71, 0.9707, 0.8511], ["O", 0.9064, 0.6201, 0.2387], ["La", 0.7007, 0.1147, 0.6846], ["La", 0.0199, 0.5071, 0.3306], ["La", 0.8672, 0.6009, 0.8552], ["Ba", 0.7179, 0.346, 0.4071], ["O", 0.6491, 0.5002, 0.2533], ["O", 0.1096, 0.884, 0.6553], ["O", 0.6535, 0.4867, 0.5638], ["La", 0.5885, 0.6016, 0.4043], ["O", 0.7741, 0.9824, 0.3727], ["La", 0.6572, 0.8306, 0.7377], ["La", 0.4167, 0.4151, 0.5564], ["O", 0.8542, 0.1965, 0.7494], ["O", 0.3258, 0.237, 0.9075], ["O", 0.4597, 0.3321, 0.7196], ["O", 0.5171, 0.5405, 0.7983], ["O", 0.242, 0.3707, 0.495], ["O", 0.3346, 0.9441, 0.1365], ["La", 0.9127, 0.3036, 0.6161], ["Ba", 0.8515, 0.8045, 0.301], ["O", 0.2388, 0.8274, 0.4465], ["O", 0.8912, 0.3783, 0.139], ["O", 0.7449, 0.6729, 0.7362], ["Ba", 0.3047, 0.582, 0.0813], ["O", 0.0942, 0.3555, 0.2486], ["O", 0.9977, 0.9034, 0.4058], ["O", 0.7514, 0.696, 0.0082], ["La", 0.4277, 0.1536, 0.7652], ["O", 0.2915, 0.1281, 0.4169], ["Ba", 0.3157, 0.9332, 0.606], ["La", 0.078, 0.7785, 0.5151], ["O", 0.9339, 0.8706, 0.1283], ["La", 0.7929, 0.5287, 0.1252], ["O", 0.3549, 0.4576, 0.2466], ["O", 0.9528, 0.7731, 0.9061], ["O", 0.5446, 0.9947, 0.3245], ["La", 0.0387, 0.7188, 0.0819], ["O", 0.7762, 0.1211, 0.063], ["La", 0.4247, 0.6726, 0.6927], ["O", 0.4931, 0.3394, 0.4097], ["La", 0.6173, 0.8853, 0.4649], ["O", 0.1954, 0.7511, 0.977], ["O", 0.5165, 0.7631, 0.8474], ["O", 0.5129, 0.0975, 0.592], ["O", 0.6269, 0.2228, 0.275], ["La", 0.8929, 0.0262, 0.5039], ["La", 0.7009, 0.0694, 0.2295], ["La", 0.6184, 0.0712, 0.9661], ["La", 0.372, 0.4225, 0.8626], ["O", 0.7231, 0.48, 0.9251], ["Ba", 0.9839, 0.184, 0.1729], ["O", 0.3019, 0.7961, 0.7643], ["O", 0.1317, 0.5914, 0.1884], ["O", 0.7754, 0.193, 0.5331], ["La", 0.366, 0.8439, 0.9382], ["La", 0.5789, 0.6233, 0.9595], ["O", 0.6433, 0.9303, 0.1032], ["La", 0.5122, 0.3767, 0.1937], ["O", 0.7407, 0.9457, 0.6039]]}, "structure_after_r2scan": {"lattice_angstrom": [[12.843, -0.346, 0.166], [-0.346, 12.309, 0.106], [0.166, 0.106, 12.392]], "sites_fractional": [["O", 0.4399, 0.0268, 0.9266], ["La", 0.2457, 0.2985, 0.3037], ["La", 0.1737, 0.1868, 0.5643], ["O", 0.1766, 0.1419, 0.1779], ["La", 0.647, 0.417, 0.7648], ["La", 0.1478, 0.498, 0.6339], ["O", 0.1232, 0.591, 0.4663], ["O", 0.514, 0.7509, 0.3442], ["O", 0.0881, 0.3205, 0.6895], ["O", 0.8325, 0.458, 0.7154], ["La", 0.3262, 0.1193, 0.0784], ["O", 0.2525, 0.1383, 0.7194], ["La", 0.1229, 0.7878, 0.8028], ["O", 0.4448, 0.7242, 0.0684], ["La", 0.805, 0.5834, 0.5715], ["Ba", 0.8309, 0.2761, 0.9286], ["La", 0.1531, 0.2515, 0.8532], ["O", 0.0523, 0.6486, 0.6977], ["La", 0.8293, 0.8848, 0.9914], ["O", 0.3076, 0.5094, 0.7085], ["La", 0.4708, 0.1547, 0.395], ["Ba", 0.1855, 0.9698, 0.3037], ["O", 0.4697, 0.4724, 0.0269], ["O", 0.6189, 0.2107, 0.8318], ["O", 0.3933, 0.2214, 0.214], ["La", 0.4827, 0.8609, 0.1987], ["O", 0.4284, 0.5854, 0.5154], ["O", 0.0078, 0.1674, 0.5047], ["La", 0.0586, 0.4233, 0.0676], ["O", 0.8933, 0.4516, 0.4698], ["Ba", 0.3023, 0.6412, 0.3689], ["O", 0.5222, 0.823, 0.611], ["O", 0.024, 0.2494, 0.9809], ["O", 0.1966, 0.4199, 0.9339], ["O", 0.9647, 0.5635, 0.0037], ["O", 0.7162, 0.7117, 0.4548], ["O", 0.7111, 0.9703, 0.8447], ["O", 0.9115, 0.6195, 0.2328], ["La", 0.6899, 0.1195, 0.6714], ["La", 0.019, 0.5082, 0.3296], ["La", 0.8718, 0.6106, 0.8503], ["Ba", 0.7146, 0.3452, 0.3963], ["O", 0.6476, 0.505, 0.2446], ["O", 0.1291, 0.8962, 0.6494], ["O", 0.65, 0.4837, 0.5644], ["La", 0.5821, 0.5932, 0.4025], ["O", 0.7783, 0.9831, 0.3588], ["La", 0.6639, 0.8275, 0.7355], ["La", 0.4141, 0.4049, 0.5616], ["O", 0.8389, 0.1989, 0.7389], ["O", 0.3281, 0.2354, 0.9163], ["O", 0.4637, 0.335, 0.7292], ["O", 0.5263, 0.5459, 0.8045], ["O", 0.2425, 0.3596, 0.5008], ["O", 0.3314, 0.9424, 0.1466], ["La", 0.9134, 0.3053, 0.6081], ["Ba", 0.8494, 0.7996, 0.2981], ["O", 0.2412, 0.8235, 0.4437], ["O", 0.8846, 0.3724, 0.1345], ["O", 0.7681, 0.6868, 0.7246], ["Ba", 0.2976, 0.5769, 0.0838], ["O", 0.0881, 0.355, 0.2467], ["O", 0.9897, 0.889, 0.4167], ["O", 0.7571, 0.7069, 0.003], ["La", 0.4257, 0.1536, 0.7713], ["O", 0.2837, 0.1207, 0.4233], ["Ba", 0.3288, 0.9348, 0.5952], ["La", 0.0834, 0.7755, 0.523], ["O", 0.9425, 0.8819, 0.1272], ["La", 0.7959, 0.5251, 0.1194], ["O", 0.3459, 0.4571, 0.2509], ["O", 0.9613, 0.7881, 0.9059], ["O", 0.5438, 0.9965, 0.3305], ["La", 0.04, 0.7242, 0.083], ["O", 0.7866, 0.1044, 0.0527], ["La", 0.43, 0.671, 0.6964], ["O", 0.4984, 0.3486, 0.4063], ["La", 0.6184, 0.8794, 0.459], ["O", 0.1979, 0.7591, 0.9789], ["O", 0.5202, 0.7661, 0.8509], ["O", 0.5028, 0.1103, 0.5893], ["O", 0.6166, 0.2259, 0.2568], ["La", 0.8875, 0.0239, 0.4975], ["La", 0.6984, 0.0738, 0.2244], ["La", 0.6217, 0.065, 0.9605], ["La", 0.3774, 0.4221, 0.8714], ["O", 0.7252, 0.4839, 0.9293], ["Ba", 0.982, 0.1649, 0.1645], ["O", 0.3103, 0.794, 0.7628], ["O", 0.1306, 0.5987, 0.1887], ["O", 0.7769, 0.1956, 0.5208], ["La", 0.3721, 0.841, 0.9392], ["La", 0.5812, 0.6299, 0.9683], ["O", 0.6297, 0.9366, 0.1086], ["La", 0.504, 0.3819, 0.1977], ["O", 0.736, 0.9513, 0.5978]]}, "run_times": ["r²SCAN and HSE06 on the channel's crystal in our DFT code (8 atoms): 40 s on 16 vCPUs (AMD EPYC).", "melt, quench and vibrations of the glass with PET-MAD, 6 runs (96 atoms): 1,049 to 1,125 s each on 4 vCPUs (Intel Xeon).", "r²SCAN relaxation of the glass in our DFT code, 6 runs (96 atoms): 147 to 1,349 s each on 16 vCPUs (AMD EPYC, Intel Xeon).", "levels of the glass in our DFT code, once with HSE06 and twice with dielectric-dependent PBE0, 6 runs (96 atoms): 417 to 1,288 s each on 16 vCPUs (AMD EPYC, Intel Xeon).", "melt and quench of the insulator on the channel with PET-MAD, 10 runs (212 atoms): 478 to 1,056 s each on 16 vCPUs (AMD EPYC, Intel Xeon).", "r²SCAN relaxation of the stack in our DFT code, 10 runs (212 atoms): 218 to 585 s each on 16 vCPUs (AMD EPYC, Intel Xeon)."]}